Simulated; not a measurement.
{"material": "NbB on 3C-SiC(110)", "family": "contacts to silicon carbide", "design": {"semiconductor": "3C-SiC", "face": "(110)", "contact": "NbB"}, "name": "NbB on 3C-SiC(110)", "semiconductor": "3C-SiC", "semiconductor_face": "(110)", "contact": "NbB", "contact_structure": "relaxed from COD 1511254", "contact_space_group": "Cmcm", "spin": "none, so any magnetic order is left out", "terminating_element": null, "segregated_element": null, "method": "Periodic cells of alternating semiconductor and contact, each with two interfaces and its own orientation of the contact, which takes the strain. The learned potential PET-MAD chose each cell's endings and arrangement. Our DFT code then relaxed all but the semiconductor's middle in r²SCAN (PAW, 480 eV). A barrier joins r²SCAN's Fermi level to the bulk's HSE06 band edges through the electrostatic potential in that middle, with spin–orbit coupling in the valence edge. It and the interface energy are means of the cell's two interfaces. The interface energy is against the bulk semiconductor and the strained contact, whose strain energy is the learned potential's, at the chemical potentials given, which are in the middle of any range that is left free, and against the pure element for any added atoms. That with no reservoir has each cell at the potentials that favour it least, of those that the two crystals allow. A relaxation has settled once its forces are under 0.12 eV/Å and the next step promises under 0.03 eV, or once they are under 0.35 eV/Å and two steps have gained under 0.03 eV.", "check_against_measurements": {"summary": "This method failed its comparison with measurements on such contacts. Against 8 published barriers of cleanly laid or reacted contacts on bare 6H-SiC, it was 0.39 eV off (root mean square), and 0.18 eV too high on average. Seven more, on oxygen-covered 3C-SiC, were 0.71 eV too low. Over all 15, the difference between two contacts was 0.51 eV off, which is worse than the 0.41 eV of predicting none, and had the right sign in only 12 of 23 pairs that differ by 0.2 eV or more. Most compounds, and interface energies, are unchecked. The calculated gaps are 0.11 to 0.14 eV under the measured ones in Hara's thesis (Kyoto University). So these values are this method's, and aren't known to be a real contact's.", "properties": {}}, "notes": ["every interface is clean and at 0 K; the search lets the outer 3 to 4 Å of each crystal mix, which for a reactive metal can take up most or all of the contact, as that may be only 11 Å thick", "the search is short and can miss the lowest arrangement, and the barriers have no image lowering or band bending", "the k-mesh is shifted to leave out the zone's centre, so states at a band's very edge aren't sampled; a negative barrier means that the Fermi level lies in the band, and its size is rough", "VASP supplied the band edges' small steps from the k-mesh to the true extrema, and the spin–orbit shift"], "electron_barrier_eV": 0.47, "hole_barrier_eV": 1.75, "hse06_band_gap_eV": 2.22, "interface_energy_J_per_m2": 2.79, "interface_energy_with_no_reservoir_J_per_m2": 3.26, "values_are": "means over the cells", "cells_without_a_result": 0, "barrier_standard_error_eV": 0.14, "barrier_standard_error_is": "from these cells' scatter", "chemical_potentials_against_the_elements_eV": {"Si": -0.36, "C": -0.36, "Nb": -0.85, "B": -0.85}, "cells": [{"contact_face": "(021)", "contact_strains_percent": [-0.4, -5.6], "area_angstrom2": 67.0, "formula": "C80B40Nb48Si80", "electron_barrier_eV": 0.47, "hole_barrier_eV": 1.75, "interface_energy_J_per_m2": 2.69, "k_mesh": [6, 2, 1], "largest_force_eV_per_angstrom": 0.063, "relaxation_settled": true, "thickest_mixed_layer_angstrom": 0.0, "contact_atoms": 88, "contact_atoms_over_3.6_angstrom_from_the_semiconductors": 64, "structure_from_the_learned_potential": {"lattice_angstrom": [[3.079, 4.354, 0.0], [-9.236, 8.707, 0.0], [-1.129, 4.608, 40.359]], "species": ["Nb", "Nb", "Nb", "Nb", "Nb", "Nb", "Nb", "Nb", "B", "B", "B", "B", "B", "B", "B", "B", "Nb", "Nb", "Nb", "Nb", "Nb", "Nb", "Nb", "Nb", "C", "C", "C", "C", "Si", "Si", "Si", "C", "Si", "Si", "Si", "Si", "C", "Si", "Si", "C", "C", "Si", "C", "C", "C", "C", "Si", "Si", "Si", "C", "C", "C", "Si", "Si", "C", "Si", "Si", "C", "C", "Si", "C", "C", "Si", "Si", "Si", "C", "Si", "C", "Si", "C", "Si", "C", "Si", "C", "Si", "C", "Si", "C", "Si", "C", "Si", "C", "Si", "C", "Si", "C", "Si", "C", "Si", "C", "Si", "C", "Si", "C", "Si", "C", "Si", "C", "Si", "C", "Si", "C", "Si", "C", "Si", "C", "Si", "C", "Si", "C", "Si", "C", "Si", "C", "Si", "C", "Si", "C", "Si", "C", "Si", "C", "Si", "C", "Si", "C", "Si", "C", "Si", "C", "Si", "C", "Si", "C", "Si", "C", "Si", "C", "Si", "C", "Si", "C", "Si", "C", "Si", "C", "Si", "Si", "C", "C", "C", "Si", "C", "Si", "Si", "C", "Si", "C", "Si", "Si", "Si", "C", "C", "C", "Si", "C", "C", "C", "C", "C", "Si", "Si", "Si", "Si", "Si", "C", "Si", "Si", "Si", "Si", "C", "C", "C", "C", "Nb", "Nb", "Nb", "Nb", "Nb", "Nb", "Nb", "Nb", "B", "B", "B", "B", "B", "B", "B", "B", "Nb", "Nb", "Nb", "Nb", "Nb", "Nb", "Nb", "Nb", "B", "B", "B", "B", "B", "B", "B", "B", "Nb", "Nb", "Nb", "Nb", "Nb", "Nb", "Nb", "Nb", "B", "B", "B", "B", "B", "B", "B", "B", "Nb", "Nb", "Nb", "Nb", "Nb", "Nb", "Nb", "Nb", "B", "B", "B", "B", "B", "B", "B", "B"], "cartesian_positions_angstrom": [[-6.032, 10.447, -16.395], [0.135, 2.852, -16.382], [-2.954, 9.353, -16.346], [-2.947, 3.932, -16.345], [1.03, 5.571, -16.148], [-2.071, 6.634, -16.137], [-8.227, 8.817, -16.131], [-5.162, 7.705, -16.116], [2.09, 3.633, -15.293], [-0.989, 4.721, -15.264], [-7.155, 6.862, -15.259], [-4.088, 5.773, -15.196], [-7.683, 10.725, -14.766], [-4.624, 9.549, -14.716], [-1.458, 3.103, -14.683], [-1.522, 8.502, -14.658], [-0.292, 6.568, -13.731], [-3.373, 7.601, -13.667], [-6.515, 8.768, -13.62], [-5.789, 11.38, -13.614], [-0.27, 1.154, -13.609], [0.436, 3.904, -13.582], [-2.678, 4.854, -13.505], [-5.901, 5.982, -13.473], [-3.08, 3.315, -11.666], [-0.007, 3.066, -11.627], [-6.114, 7.654, -11.586], [-6.172, 12.018, -11.562], [-7.638, 10.768, -11.543], [-1.637, 2.117, -11.537], [-1.617, 6.649, -11.532], [-3.073, 7.84, -11.515], [-4.558, 10.972, -11.407], [-4.528, 6.662, -11.401], [-0.03, 4.263, -10.101], [-3.079, 4.348, -10.088], [-1.543, 5.425, -10.068], [3.061, 4.344, -10.028], [-6.127, 8.692, -10.018], [1.484, 5.373, -10.014], [-7.677, 9.745, -9.978], [-3.057, 8.797, -9.973], [-4.571, 5.48, -9.958], [-4.624, 9.824, -9.949], [-3.08, 3.262, -8.52], [-0.026, 3.23, -8.51], [-1.533, 6.524, -8.497], [-1.568, 2.143, -8.488], [1.535, 2.166, -8.466], [-6.17, 11.977, -8.469], [-3.054, 7.649, -8.466], [-6.14, 7.623, -8.459], [-4.586, 6.559, -8.427], [-4.62, 10.909, -8.426], [-1.541, 5.437, -6.953], [-0.011, 4.335, -6.955], [-3.078, 4.346, -6.952], [1.524, 5.431, -6.936], [-7.7, 9.795, -6.924], [-0.008, 0.002, -6.928], [-4.604, 5.45, -6.914], [-4.613, 9.804, -6.911], [-6.152, 8.716, -6.92], [-3.066, 8.721, -6.916], [-4.616, 10.89, -5.377], [-6.154, 7.622, -5.386], [-1.538, 6.525, -5.398], [-3.08, 3.263, -5.402], [-4.612, 6.536, -5.378], [-3.072, 7.621, -5.388], [-7.699, 10.886, -5.386], [-6.159, 11.974, -5.388], [-1.545, 2.172, -5.395], [-0.006, 3.262, -5.399], [-6.157, 8.708, -3.848], [-4.618, 9.796, -3.848], [-3.079, 4.354, -3.848], [-1.539, 5.442, -3.848], [-3.079, 8.708, -3.848], [-4.618, 5.442, -3.848], [-9.236, 8.708, -3.848], [-7.696, 9.796, -3.848], [0.0, 4.354, -3.848], [1.539, 5.442, -3.848], [-4.618, 10.884, -2.309], [-6.157, 7.619, -2.309], [-1.539, 6.531, -2.309], [-3.079, 3.265, -2.309], [-4.618, 6.531, -2.309], [-3.079, 7.619, -2.309], [-7.696, 10.884, -2.309], [-6.157, 11.973, -2.309], [-1.539, 2.177, -2.309], [0.0, 3.265, -2.309], [-6.157, 8.708, -0.77], [-4.618, 9.796, -0.77], [-3.079, 4.354, -0.77], [-1.539, 5.442, -0.77], [-3.079, 8.708, -0.77], [-4.618, 5.442, -0.77], [-9.236, 8.708, -0.77], [-7.696, 9.796, -0.77], [0.0, 4.354, -0.77], [1.539, 5.442, -0.77], [-4.618, 10.884, 0.77], [-6.157, 7.619, 0.77], [-1.539, 6.531, 0.77], [-3.079, 3.265, 0.77], [-4.618, 6.531, 0.77], [-3.079, 7.619, 0.77], [-7.696, 10.884, 0.77], [-6.157, 11.973, 0.77], [-1.539, 2.177, 0.77], [0.0, 3.265, 0.77], [-6.157, 8.708, 2.309], [-4.618, 9.796, 2.309], [-3.079, 4.354, 2.309], [-1.539, 5.442, 2.309], [-3.079, 8.708, 2.309], [-4.618, 5.442, 2.309], [-9.236, 8.708, 2.309], [-7.696, 9.796, 2.309], [0.0, 4.354, 2.309], [1.539, 5.442, 2.309], [-4.618, 10.884, 3.848], [-6.157, 7.619, 3.848], [-1.539, 6.531, 3.848], [-3.079, 3.265, 3.848], [-4.618, 6.531, 3.848], [-3.079, 7.619, 3.848], [-7.696, 10.884, 3.848], [-6.157, 11.973, 3.848], [-1.539, 2.177, 3.848], [0.0, 3.265, 3.848], [-6.156, 8.712, 5.385], [-4.616, 9.798, 5.39], [-3.078, 4.347, 5.393], [-1.541, 5.437, 5.395], [-3.075, 8.71, 5.38], [-4.614, 5.441, 5.382], [-9.236, 8.709, 5.39], [-7.696, 9.798, 5.393], [-0.004, 4.347, 5.393], [1.535, 5.436, 5.397], [-4.611, 6.537, 6.91], [-3.072, 7.62, 6.912], [-4.614, 10.891, 6.93], [1.537, 2.18, 6.938], [-6.154, 7.628, 6.924], [-0.012, 3.252, 6.932], [-6.156, 11.975, 6.929], [-1.541, 6.52, 6.942], [-3.08, 3.254, 6.939], [-1.547, 2.156, 6.952], [-3.059, 8.722, 8.43], [-4.604, 5.454, 8.442], [-6.161, 8.732, 8.452], [-4.604, 9.799, 8.474], [0.006, -0.005, 8.474], [-0.022, 4.322, 8.476], [-3.076, 4.339, 8.475], [-7.702, 9.81, 8.49], [-1.543, 5.431, 8.5], [1.523, 5.407, 8.509], [-4.617, 6.59, 9.952], [-3.054, 7.621, 9.953], [-6.167, 7.646, 9.984], [-6.125, 11.946, 9.991], [-0.044, 3.21, 10.003], [-3.076, 3.229, 10.033], [-4.592, 10.869, 10.038], [1.538, 2.187, 10.054], [-1.544, 6.516, 10.062], [-1.555, 2.091, 10.1], [-3.027, 8.763, 11.418], [-4.634, 5.558, 11.428], [-3.156, 4.436, 11.476], [-6.115, 8.785, 11.483], [-0.079, 4.334, 11.496], [-9.159, 8.636, 11.553], [-4.573, 9.804, 11.59], [-7.699, 9.889, 11.617], [-1.548, 5.5, 11.634], [1.546, 5.282, 11.659], [1.311, 3.406, 13.491], [-4.939, 11.045, 13.517], [-4.871, 5.524, 13.55], [-1.809, 4.468, 13.627], [-1.114, 7.112, 13.637], [-4.32, 8.304, 13.638], [-1.093, 1.77, 13.678], [-7.303, 9.312, 13.734], [-3.018, 6.299, 14.695], [0.118, 5.241, 14.705], [-6.12, 7.351, 14.726], [-6.104, 12.862, 14.77], [-3.547, 10.095, 15.229], [-6.608, 11.205, 15.252], [-0.401, 3.6, 15.278], [-3.527, 4.671, 15.294], [-2.458, 8.171, 16.118], [-5.533, 9.263, 16.143], [-2.442, 2.743, 16.148], [0.635, 1.661, 16.159], [-4.663, 6.535, 16.37], [-1.563, 5.455, 16.374], [1.516, 4.368, 16.387], [-7.733, 7.614, 16.389], [-3.567, 10.014, 17.244], [-3.565, 4.587, 17.237], [-6.64, 11.112, 17.256], [-0.48, 3.506, 17.251], [-4.088, 8.42, 17.905], [-1.005, 7.341, 17.905], [-7.165, 9.511, 17.915], [-1.003, 1.9, 17.916], [-6.073, 7.562, 18.781], [-2.993, 6.481, 18.775], [-9.148, 8.653, 18.788], [0.091, 5.393, 18.781], [-2.119, 9.195, 18.975], [-2.117, 3.759, 18.981], [-5.196, 10.28, 18.987], [0.964, 2.666, 18.99], [-4.105, 8.335, 19.85], [-1.023, 7.252, 19.845], [-7.182, 9.422, 19.855], [-1.022, 1.808, 19.852], [-4.626, 6.733, 20.521], [-1.545, 5.648, 20.516], [-7.705, 7.815, 20.527], [1.533, 4.554, 20.524], [-3.534, 10.225, 21.39], [-3.531, 4.79, 21.38], [-6.612, 11.31, 21.397], [-0.452, 3.699, 21.386], [-2.656, 7.509, 21.587], [0.424, 6.417, 21.586], [-5.739, 8.592, 21.598], [0.42, 0.967, 21.596], [-4.642, 6.649, 22.457], [-1.559, 5.562, 22.448], [-7.728, 7.728, 22.471], [1.513, 4.461, 22.465], [-5.159, 5.052, 23.125], [-2.081, 3.966, 23.115], [-5.169, 10.475, 23.137], [0.988, 2.859, 23.13]]}, "structure_relaxed_in_r2scan": {"lattice_angstrom": [[3.079, 4.354, 0.0], [-9.236, 8.707, 0.0], [-1.103, 4.649, 40.351]], "species": ["Nb", "Nb", "Nb", "Nb", "Nb", "Nb", "Nb", "Nb", "B", "B", "B", "B", "B", "B", "B", "B", "Nb", "Nb", "Nb", "Nb", "Nb", "Nb", "Nb", "Nb", "C", "C", "C", "C", "Si", "Si", "Si", "C", "Si", "Si", "Si", "Si", "C", "Si", "Si", "C", "C", "Si", "C", "C", "C", "C", "Si", "Si", "Si", "C", "C", "C", "Si", "Si", "C", "Si", "Si", "C", "C", "Si", "C", "C", "Si", "Si", "Si", "C", "Si", "C", "Si", "C", "Si", "C", "Si", "C", "Si", "C", "Si", "C", "Si", "C", "Si", "C", "Si", "C", "Si", "C", "Si", "C", "Si", "C", "Si", "C", "Si", "C", "Si", "C", "Si", "C", "Si", "C", "Si", "C", "Si", "C", "Si", "C", "Si", "C", "Si", "C", "Si", "C", "Si", "C", "Si", "C", "Si", "C", "Si", "C", "Si", "C", "Si", "C", "Si", "C", "Si", "C", "Si", "C", "Si", "C", "Si", "C", "Si", "C", "Si", "C", "Si", "C", "Si", "C", "Si", "C", "Si", "C", "Si", "Si", "C", "C", "C", "Si", "C", "Si", "Si", "C", "Si", "C", "Si", "Si", "Si", "C", "C", "C", "Si", "C", "C", "C", "C", "C", "Si", "Si", "Si", "Si", "Si", "C", "Si", "Si", "Si", "Si", "C", "C", "C", "C", "Nb", "Nb", "Nb", "Nb", "Nb", "Nb", "Nb", "Nb", "B", "B", "B", "B", "B", "B", "B", "B", "Nb", "Nb", "Nb", "Nb", "Nb", "Nb", "Nb", "Nb", "B", "B", "B", "B", "B", "B", "B", "B", "Nb", "Nb", "Nb", "Nb", "Nb", "Nb", "Nb", "Nb", "B", "B", "B", "B", "B", "B", "B", "B", "Nb", "Nb", "Nb", "Nb", "Nb", "Nb", "Nb", "Nb", "B", "B", "B", "B", "B", "B", "B", "B"], "cartesian_positions_angstrom": [[-6.042, 10.449, -16.392], [0.124, 2.859, -16.373], [-2.96, 9.366, -16.344], [-2.958, 3.943, -16.338], [1.013, 5.573, -16.141], [-2.094, 6.643, -16.137], [-8.247, 8.816, -16.128], [-5.185, 7.704, -16.126], [2.077, 3.639, -15.298], [-1.0, 4.724, -15.264], [-7.18, 6.866, -15.258], [-4.093, 5.8, -15.194], [-7.687, 10.73, -14.753], [-4.626, 9.561, -14.729], [-1.458, 3.098, -14.672], [-1.538, 8.538, -14.655], [-0.33, 6.589, -13.744], [-3.405, 7.648, -13.664], [-6.467, 8.772, -13.604], [-5.814, 11.392, -13.622], [-0.25, 1.153, -13.62], [0.435, 3.921, -13.595], [-2.672, 4.896, -13.535], [-5.889, 6.053, -13.484], [-3.078, 3.327, -11.676], [0.016, 3.048, -11.626], [-6.117, 7.582, -11.583], [-6.174, 12.076, -11.574], [-7.598, 10.786, -11.547], [-1.636, 2.133, -11.55], [-1.609, 6.624, -11.517], [-3.069, 7.81, -11.491], [-4.607, 10.959, -11.418], [-4.501, 6.634, -11.393], [-0.016, 4.27, -10.091], [-3.072, 4.346, -10.079], [-1.535, 5.424, -10.042], [3.069, 4.375, -10.028], [-6.13, 8.672, -10.022], [1.488, 5.394, -10.016], [-7.658, 9.751, -9.987], [-3.061, 8.793, -9.968], [-4.57, 5.468, -9.951], [-4.636, 9.812, -9.956], [-3.079, 3.262, -8.509], [-0.019, 3.23, -8.506], [-1.53, 6.522, -8.484], [-1.566, 2.149, -8.484], [1.545, 2.17, -8.472], [-6.164, 11.988, -8.475], [-3.056, 7.646, -8.458], [-6.142, 7.61, -8.462], [-4.586, 6.552, -8.425], [-4.626, 10.904, -8.434], [-1.537, 5.436, -6.941], [-0.007, 4.335, -6.952], [-3.075, 4.347, -6.948], [1.527, 5.432, -6.934], [-7.696, 9.796, -6.927], [-0.006, 0.004, -6.931], [-4.604, 5.447, -6.91], [-4.615, 9.8, -6.913], [-6.154, 8.712, -6.924], [-3.065, 8.718, -6.914], [-4.618, 10.888, -5.38], [-6.154, 7.619, -5.387], [-1.537, 6.526, -5.394], [-3.078, 3.264, -5.398], [-4.611, 6.534, -5.379], [-3.073, 7.621, -5.384], [-7.697, 10.884, -5.389], [-6.158, 11.976, -5.389], [-1.544, 2.171, -5.394], [-0.004, 3.26, -5.397], [-6.157, 8.708, -3.848], [-4.618, 9.796, -3.848], [-3.079, 4.354, -3.848], [-1.539, 5.442, -3.848], [-3.079, 8.708, -3.848], [-4.618, 5.442, -3.848], [-9.236, 8.708, -3.848], [-7.696, 9.796, -3.848], [0.0, 4.354, -3.848], [1.539, 5.442, -3.848], [-4.618, 10.884, -2.309], [-6.157, 7.619, -2.309], [-1.539, 6.531, -2.309], [-3.079, 3.265, -2.309], [-4.618, 6.531, -2.309], [-3.079, 7.619, -2.309], [-7.696, 10.884, -2.309], [-6.157, 11.973, -2.309], [-1.539, 2.177, -2.309], [0.0, 3.265, -2.309], [-6.157, 8.708, -0.77], [-4.618, 9.796, -0.77], [-3.079, 4.354, -0.77], [-1.539, 5.442, -0.77], [-3.079, 8.708, -0.77], [-4.618, 5.442, -0.77], [-9.236, 8.708, -0.77], [-7.696, 9.796, -0.77], [0.0, 4.354, -0.77], [1.539, 5.442, -0.77], [-4.618, 10.884, 0.77], [-6.157, 7.619, 0.77], [-1.539, 6.531, 0.77], [-3.079, 3.265, 0.77], [-4.618, 6.531, 0.77], [-3.079, 7.619, 0.77], [-7.696, 10.884, 0.77], [-6.157, 11.973, 0.77], [-1.539, 2.177, 0.77], [0.0, 3.265, 0.77], [-6.157, 8.708, 2.309], [-4.618, 9.796, 2.309], [-3.079, 4.354, 2.309], [-1.539, 5.442, 2.309], [-3.079, 8.708, 2.309], [-4.618, 5.442, 2.309], [-9.236, 8.708, 2.309], [-7.696, 9.796, 2.309], [0.0, 4.354, 2.309], [1.539, 5.442, 2.309], [-4.618, 10.884, 3.848], [-6.157, 7.619, 3.848], [-1.539, 6.531, 3.848], [-3.079, 3.265, 3.848], [-4.618, 6.531, 3.848], [-3.079, 7.619, 3.848], [-7.696, 10.884, 3.848], [-6.157, 11.973, 3.848], [-1.539, 2.177, 3.848], [0.0, 3.265, 3.848], [-6.159, 8.709, 5.386], [-4.617, 9.796, 5.39], [-3.079, 4.347, 5.391], [-1.542, 5.437, 5.394], [-3.076, 8.708, 5.381], [-4.616, 5.44, 5.38], [-9.236, 8.706, 5.391], [-7.697, 9.798, 5.393], [-0.006, 4.346, 5.391], [1.535, 5.434, 5.398], [-4.613, 6.533, 6.911], [-3.073, 7.616, 6.911], [-4.617, 10.885, 6.932], [1.535, 2.179, 6.937], [-6.158, 7.622, 6.925], [-0.013, 3.25, 6.928], [-6.156, 11.972, 6.93], [-1.542, 6.519, 6.94], [-3.081, 3.251, 6.934], [-1.548, 2.155, 6.952], [-3.063, 8.714, 8.433], [-4.61, 5.451, 8.443], [-6.168, 8.723, 8.456], [-4.609, 9.785, 8.474], [0.01, -0.01, 8.477], [-0.028, 4.321, 8.471], [-3.078, 4.334, 8.472], [-7.702, 9.812, 8.488], [-1.547, 5.428, 8.494], [1.522, 5.399, 8.508], [-4.623, 6.584, 9.956], [-3.06, 7.612, 9.954], [-6.181, 7.634, 9.987], [-6.114, 11.937, 9.994], [-0.05, 3.215, 10.0], [-3.076, 3.22, 10.019], [-4.594, 10.847, 10.039], [1.538, 2.203, 10.046], [-1.547, 6.511, 10.057], [-1.554, 2.085, 10.093], [-3.008, 8.739, 11.422], [-4.636, 5.534, 11.42], [-3.169, 4.407, 11.478], [-6.154, 8.765, 11.482], [-0.098, 4.336, 11.494], [-9.123, 8.629, 11.558], [-4.583, 9.75, 11.596], [-7.71, 9.927, 11.618], [-1.557, 5.501, 11.641], [1.564, 5.234, 11.667], [1.307, 3.411, 13.492], [-4.924, 11.036, 13.526], [-4.885, 5.544, 13.562], [-1.822, 4.476, 13.643], [-1.074, 7.149, 13.677], [-4.33, 8.34, 13.646], [-1.1, 1.766, 13.678], [-7.335, 9.302, 13.715], [-3.026, 6.332, 14.693], [0.122, 5.244, 14.699], [-6.137, 7.376, 14.732], [-6.108, 12.872, 14.76], [-3.535, 10.114, 15.248], [-6.598, 11.22, 15.237], [-0.411, 3.61, 15.274], [-3.523, 4.693, 15.292], [-2.45, 8.198, 16.124], [-5.53, 9.296, 16.139], [-2.437, 2.763, 16.15], [0.644, 1.688, 16.155], [-4.667, 6.558, 16.37], [-1.563, 5.474, 16.369], [1.518, 4.38, 16.373], [-7.741, 7.636, 16.392], [-3.57, 10.037, 17.251], [-3.562, 4.607, 17.235], [-6.64, 11.134, 17.264], [-0.477, 3.524, 17.252], [-4.087, 8.445, 17.891], [-0.999, 7.364, 17.89], [-7.159, 9.536, 17.897], [-0.996, 1.922, 17.903], [-6.07, 7.596, 18.772], [-2.989, 6.514, 18.768], [-9.141, 8.684, 18.776], [0.098, 5.424, 18.775], [-2.114, 9.222, 18.97], [-2.106, 3.786, 18.973], [-5.193, 10.302, 18.983], [0.971, 2.69, 18.981], [-4.101, 8.368, 19.856], [-1.015, 7.285, 19.843], [-7.179, 9.455, 19.863], [-1.014, 1.84, 19.853], [-4.622, 6.768, 20.515], [-1.538, 5.684, 20.507], [-7.698, 7.851, 20.511], [1.542, 4.589, 20.51], [-3.529, 10.268, 21.392], [-3.524, 4.831, 21.384], [-6.606, 11.354, 21.389], [-0.444, 3.739, 21.383], [-2.649, 7.543, 21.585], [0.434, 6.453, 21.585], [-5.735, 8.626, 21.595], [0.427, 1.002, 21.594], [-4.636, 6.693, 22.469], [-1.546, 5.607, 22.453], [-7.721, 7.773, 22.478], [1.52, 4.502, 22.467], [-5.149, 5.1, 23.125], [-2.068, 4.015, 23.107], [-5.156, 10.524, 23.117], [0.999, 2.904, 23.11]]}}, {"contact_face": "(010)", "contact_strains_percent": [5.9, 1.0], "area_angstrom2": 67.0, "formula": "C69B37Nb37Si70", "electron_barrier_eV": 0.68, "hole_barrier_eV": 1.54, "interface_energy_J_per_m2": 3.14, "rough_electron_barriers_at_the_semiconductors_upper_and_lower_faces_from_the_field_in_its_middle_eV": [0.62, 0.74], "k_mesh": [4, 4, 1], "largest_force_eV_per_angstrom": 0.063, "relaxation_settled": true, "thickest_mixed_layer_angstrom": 0.3, "contact_atoms": 74, "contact_atoms_over_3.6_angstrom_from_the_semiconductors": 48, "structure_from_the_learned_potential": {"lattice_angstrom": [[-6.157, 4.354, 0.0], [-3.079, -8.707, 0.0], [0.298, 3.259, 35.431]], "species": ["Nb", "Nb", "Nb", "Nb", "Nb", "Nb", "B", "B", "B", "B", "B", "B", "B", "B", "B", "B", "B", "B", "Nb", "Nb", "Nb", "Nb", "Nb", "Nb", "B", "C", "Si", "C", "C", "C", "Si", "C", "Si", "Si", "Si", "Si", "Si", "Si", "C", "Si", "C", "Si", "C", "C", "C", "C", "C", "C", "C", "Si", "Si", "C", "Si", "Si", "Si", "Si", "C", "Si", "C", "Si", "C", "Si", "C", "Si", "C", "Si", "C", "Si", "C", "Si", "C", "Si", "C", "Si", "C", "Si", "C", "Si", "C", "Si", "C", "Si", "C", "Si", "C", "Si", "C", "Si", "C", "Si", "C", "Si", "C", "Si", "C", "Si", "C", "Si", "C", "Si", "C", "Si", "C", "Si", "C", "Si", "C", "Si", "C", "Si", "C", "Si", "C", "Si", "C", "Si", "C", "Si", "C", "Si", "C", "Si", "C", "Si", "C", "Si", "C", "Si", "C", "Si", "C", "Si", "C", "Si", "C", "C", "Si", "C", "Si", "Si", "Si", "Si", "C", "C", "C", "C", "Si", "Si", "C", "C", "C", "Si", "C", "Si", "Si", "C", "C", "Si", "Si", "Si", "Si", "C", "C", "Nb", "Si", "Nb", "Nb", "Nb", "Nb", "Nb", "Nb", "B", "B", "B", "B", "B", "B", "B", "B", "B", "B", "B", "B", "Nb", "Nb", "Nb", "Nb", "Nb", "Nb", "Nb", "Nb", "Nb", "Nb", "Nb", "Nb", "B", "B", "B", "B", "B", "B", "B", "B", "B", "B", "B", "B", "Nb", "Nb", "Nb", "Nb", "Nb", "Nb"], "cartesian_positions_angstrom": [[-4.31, -3.079, -14.637], [-2.75, -5.995, -14.632], [-2.757, 1.238, -14.632], [-7.374, -4.56, -14.622], [-1.19, -1.674, -14.608], [-5.85, -0.202, -14.603], [-3.5, -8.187, -13.936], [-5.112, -5.276, -13.914], [-5.045, 1.964, -13.904], [-3.511, -0.937, -13.866], [-6.596, -2.357, -13.838], [-1.995, -3.824, -13.835], [-4.284, 0.487, -12.985], [-4.308, -6.723, -12.945], [-5.881, -3.826, -12.943], [-2.741, -2.36, -12.939], [-5.796, 3.428, -12.932], [-7.386, -0.912, -12.906], [-3.697, -4.505, -12.158], [-8.174, -3.074, -12.124], [-1.862, -0.147, -12.112], [-6.644, -6.096, -12.095], [-6.514, 1.263, -12.032], [-4.941, -1.704, -12.013], [-4.372, -6.604, -11.221], [-4.582, -3.253, -10.151], [-6.155, -4.315, -10.083], [-4.675, 1.256, -10.068], [-4.65, -7.594, -10.021], [-7.732, -3.259, -10.003], [-3.243, 0.065, -9.993], [-1.454, -3.341, -9.978], [-3.118, -8.674, -9.939], [-6.068, -0.004, -9.894], [-3.01, -4.302, -9.805], [-4.58, -2.22, -8.547], [-1.532, -2.187, -8.525], [-4.624, 2.232, -8.504], [-6.15, -5.41, -8.492], [-7.698, -2.208, -8.482], [-3.084, -1.083, -8.494], [-4.65, -6.525, -8.453], [-6.18, 3.273, -8.457], [-6.124, -1.159, -8.448], [-3.084, -5.483, -8.402], [-4.619, 1.105, -6.956], [-4.603, -3.269, -6.952], [-1.538, -3.266, -6.943], [-1.553, 1.089, -6.927], [-3.091, -0.003, -6.938], [-6.149, -4.344, -6.937], [-7.696, -3.268, -6.922], [-6.147, -0.002, -6.931], [-3.087, -8.696, -6.915], [-3.073, -4.36, -6.894], [-4.616, -2.178, -5.401], [-6.156, -5.438, -5.394], [-4.616, 2.178, -5.397], [-6.155, -1.087, -5.39], [-1.539, -2.179, -5.396], [-3.078, -5.449, -5.371], [-4.623, -6.53, -5.383], [-3.08, -1.088, -5.395], [-7.693, -2.178, -5.385], [-6.159, 3.265, -5.389], [-3.079, 0.0, -3.848], [-4.618, -3.265, -3.848], [-6.157, -4.354, -3.848], [-4.618, 1.088, -3.848], [0.0, 0.0, -3.848], [-1.539, -3.265, -3.848], [-3.079, -4.354, -3.848], [-1.539, 1.088, -3.848], [-6.157, 0.0, -3.848], [-7.696, -3.265, -3.848], [-4.618, -6.531, -2.309], [-3.079, -1.088, -2.309], [-4.618, -2.177, -2.309], [-6.157, -5.442, -2.309], [-7.696, -2.177, -2.309], [-6.157, 3.265, -2.309], [-1.539, -2.177, -2.309], [-3.079, -5.442, -2.309], [-4.618, 2.177, -2.309], [-6.157, -1.088, -2.309], [-3.079, -4.354, -0.77], [-1.539, 1.088, -0.77], [-3.079, 0.0, -0.77], [-4.618, -3.265, -0.77], [-6.157, 0.0, -0.77], [-7.696, -3.265, -0.77], [0.0, 0.0, -0.77], [-1.539, -3.265, -0.77], [-6.157, -4.354, -0.77], [-4.618, 1.088, -0.77], [-1.539, -2.177, 0.77], [-3.079, -5.442, 0.77], [-4.618, -6.531, 0.77], [-3.079, -1.088, 0.77], [-4.618, 2.177, 0.77], [-6.157, -1.088, 0.77], [-7.696, -2.177, 0.77], [-6.157, 3.265, 0.77], [-4.618, -2.177, 0.77], [-6.157, -5.442, 0.77], [0.0, 0.0, 2.309], [-1.539, -3.265, 2.309], [-3.079, -4.354, 2.309], [-1.539, 1.088, 2.309], [-6.157, -4.354, 2.309], [-4.618, 1.088, 2.309], [-6.157, 0.0, 2.309], [-7.696, -3.265, 2.309], [-3.079, 0.0, 2.309], [-4.618, -3.265, 2.309], [-7.696, -2.177, 3.848], [-6.157, 3.265, 3.848], [-1.539, -2.177, 3.848], [-3.079, -5.442, 3.848], [-4.618, -2.177, 3.848], [-6.157, -5.442, 3.848], [-4.618, 2.177, 3.848], [-6.157, -1.088, 3.848], [-4.618, -6.531, 3.848], [-3.079, -1.088, 3.848], [-6.157, -0.006, 5.403], [-7.698, -3.252, 5.379], [0.007, 0.001, 5.379], [-1.542, -3.274, 5.39], [-3.071, -0.004, 5.403], [-4.621, -3.262, 5.388], [-6.165, -4.348, 5.372], [-4.616, 1.078, 5.387], [-3.085, -4.355, 5.398], [-1.532, 1.089, 5.393], [-6.163, -5.46, 6.889], [-4.613, -2.16, 6.924], [-6.161, 3.244, 6.907], [-1.531, -2.196, 6.929], [-4.631, -6.531, 6.934], [-4.618, 2.149, 6.93], [-7.695, -2.164, 6.94], [-3.063, -1.101, 6.954], [-6.158, -1.08, 6.962], [-3.084, -5.434, 6.972], [-7.704, -3.285, 8.369], [-6.135, -4.319, 8.368], [-3.092, -8.68, 8.396], [-4.606, -3.245, 8.443], [-1.587, 1.083, 8.47], [-4.614, 1.026, 8.47], [-3.07, -4.3, 8.495], [-1.495, -3.248, 8.51], [-3.093, -0.071, 8.55], [-6.163, -0.057, 8.576], [-6.203, -5.29, 9.934], [-6.023, 3.35, 9.953], [-4.534, 2.154, 9.964], [-1.436, -2.024, 9.968], [-4.912, -6.62, 10.061], [-4.653, -2.257, 10.071], [-6.089, -1.074, 10.165], [-3.114, -1.136, 10.163], [-7.741, -3.511, 10.492], [-3.048, -5.104, 10.785], [-3.925, 0.193, 11.974], [-5.512, -4.251, 12.062], [-6.991, -1.256, 12.082], [-2.59, -2.68, 12.12], [-5.687, 3.03, 12.17], [-3.934, -7.122, 12.286], [-7.818, -3.498, 12.925], [-4.764, -2.021, 12.981], [-3.204, -4.922, 12.991], [-1.704, -0.562, 12.997], [-6.299, -6.394, 13.001], [-6.313, 0.889, 13.022], [-7.067, -4.945, 13.907], [-5.508, -0.555, 13.908], [-4.002, -3.483, 13.929], [-2.481, 0.87, 13.947], [-0.962, -2.03, 13.955], [-2.426, -6.367, 13.975], [-6.292, -2.753, 14.636], [-3.244, -1.29, 14.665], [-1.687, -4.197, 14.674], [-4.765, -5.648, 14.678], [-4.756, 1.595, 14.679], [-3.206, -8.569, 14.689], [-2.455, -6.38, 16.498], [-0.92, -2.023, 16.5], [-7.073, -4.931, 16.494], [-3.994, -3.469, 16.493], [-5.539, -0.572, 16.491], [-2.455, 0.882, 16.502], [-6.302, -2.75, 17.208], [-4.766, 1.606, 17.22], [-4.762, -5.654, 17.217], [-1.684, -4.202, 17.214], [-3.225, -1.298, 17.216], [-3.225, -8.556, 17.223], [-7.072, -1.298, 18.257], [-5.534, 3.057, 18.264], [-5.533, -4.201, 18.255], [-2.458, -2.748, 18.26], [-3.998, 0.154, 18.256], [-3.992, -7.104, 18.266], [-4.768, -2.018, 18.975], [-6.3, -6.379, 18.982], [-3.224, -4.925, 18.974], [-6.311, 0.883, 18.982], [-1.686, -0.57, 18.988], [-7.839, -3.479, 18.978]]}, "structure_relaxed_in_r2scan": {"lattice_angstrom": [[-6.157, 4.354, 0.0], [-3.079, -8.707, 0.0], [0.268, 3.221, 35.432]], "species": ["Nb", "Nb", "Nb", "Nb", "Nb", "Nb", "B", "B", "B", "B", "B", "B", "B", "B", "B", "B", "B", "B", "Nb", "Nb", "Nb", "Nb", "Nb", "Nb", "B", "C", "Si", "C", "C", "C", "Si", "C", "Si", "Si", "Si", "Si", "Si", "Si", "C", "Si", "C", "Si", "C", "C", "C", "C", "C", "C", "C", "Si", "Si", "C", "Si", "Si", "Si", "Si", "C", "Si", "C", "Si", "C", "Si", "C", "Si", "C", "Si", "C", "Si", "C", "Si", "C", "Si", "C", "Si", "C", "Si", "C", "Si", "C", "Si", "C", "Si", "C", "Si", "C", "Si", "C", "Si", "C", "Si", "C", "Si", "C", "Si", "C", "Si", "C", "Si", "C", "Si", "C", "Si", "C", "Si", "C", "Si", "C", "Si", "C", "Si", "C", "Si", "C", "Si", "C", "Si", "C", "Si", "C", "Si", "C", "Si", "C", "Si", "C", "Si", "C", "Si", "C", "Si", "C", "Si", "C", "Si", "C", "C", "Si", "C", "Si", "Si", "Si", "Si", "C", "C", "C", "C", "Si", "Si", "C", "C", "C", "Si", "C", "Si", "Si", "C", "C", "Si", "Si", "Si", "Si", "C", "C", "Nb", "Si", "Nb", "Nb", "Nb", "Nb", "Nb", "Nb", "B", "B", "B", "B", "B", "B", "B", "B", "B", "B", "B", "B", "Nb", "Nb", "Nb", "Nb", "Nb", "Nb", "Nb", "Nb", "Nb", "Nb", "Nb", "Nb", "B", "B", "B", "B", "B", "B", "B", "B", "B", "B", "B", "B", "Nb", "Nb", "Nb", "Nb", "Nb", "Nb"], "cartesian_positions_angstrom": [[-4.267, -3.058, -14.621], [-2.693, -5.973, -14.616], [-2.734, 1.257, -14.637], [-7.352, -4.535, -14.633], [-1.173, -1.652, -14.594], [-5.811, -0.186, -14.596], [-3.473, -8.174, -13.938], [-5.069, -5.259, -13.914], [-5.03, 1.987, -13.901], [-3.477, -0.904, -13.861], [-6.573, -2.342, -13.837], [-1.969, -3.812, -13.797], [-4.254, 0.518, -12.963], [-4.265, -6.696, -12.942], [-5.857, -3.814, -12.971], [-2.709, -2.327, -12.937], [-5.778, 3.469, -12.958], [-7.329, -0.903, -12.892], [-3.718, -4.465, -12.144], [-8.131, -3.072, -12.09], [-1.852, -0.093, -12.109], [-6.575, -6.072, -12.128], [-6.477, 1.294, -12.012], [-4.928, -1.684, -12.008], [-4.386, -6.602, -11.228], [-4.588, -3.243, -10.169], [-6.167, -4.338, -10.1], [-4.674, 1.264, -10.049], [-4.671, -7.599, -10.022], [-7.742, -3.262, -9.995], [-3.269, 0.048, -10.0], [-1.444, -3.375, -9.969], [-3.154, -8.684, -9.932], [-6.045, -0.048, -9.918], [-3.004, -4.313, -9.802], [-4.582, -2.224, -8.535], [-1.533, -2.192, -8.524], [-4.631, 2.234, -8.494], [-6.158, -5.406, -8.481], [-7.706, -2.201, -8.472], [-3.086, -1.088, -8.49], [-4.664, -6.524, -8.455], [-6.185, 3.271, -8.45], [-6.128, -1.168, -8.436], [-3.096, -5.482, -8.4], [-4.624, 1.099, -6.951], [-4.604, -3.272, -6.944], [-1.544, -3.269, -6.942], [-1.56, 1.088, -6.929], [-3.093, -0.007, -6.938], [-6.153, -4.342, -6.934], [-7.702, -3.268, -6.922], [-6.155, -0.005, -6.928], [-3.093, -8.694, -6.918], [-3.079, -4.361, -6.889], [-4.616, -2.178, -5.399], [-6.16, -5.438, -5.392], [-4.62, 2.176, -5.398], [-6.157, -1.089, -5.386], [-1.542, -2.179, -5.396], [-3.08, -5.451, -5.369], [-4.627, -6.529, -5.385], [-3.082, -1.088, -5.391], [-7.695, -2.179, -5.385], [-6.162, 3.265, -5.39], [-3.079, 0.0, -3.848], [-4.618, -3.265, -3.848], [-6.157, -4.354, -3.848], [-4.618, 1.088, -3.848], [0.0, 0.0, -3.848], [-1.539, -3.265, -3.848], [-3.079, -4.354, -3.848], [-1.539, 1.088, -3.848], [-6.157, 0.0, -3.848], [-7.696, -3.265, -3.848], [-4.618, -6.531, -2.309], [-3.079, -1.088, -2.309], [-4.618, -2.177, -2.309], [-6.157, -5.442, -2.309], [-7.696, -2.177, -2.309], [-6.157, 3.265, -2.309], [-1.539, -2.177, -2.309], [-3.079, -5.442, -2.309], [-4.618, 2.177, -2.309], [-6.157, -1.088, -2.309], [-3.079, -4.354, -0.77], [-1.539, 1.088, -0.77], [-3.079, 0.0, -0.77], [-4.618, -3.265, -0.77], [-6.157, 0.0, -0.77], [-7.696, -3.265, -0.77], [0.0, 0.0, -0.77], [-1.539, -3.265, -0.77], [-6.157, -4.354, -0.77], [-4.618, 1.088, -0.77], [-1.539, -2.177, 0.77], [-3.079, -5.442, 0.77], [-4.618, -6.531, 0.77], [-3.079, -1.088, 0.77], [-4.618, 2.177, 0.77], [-6.157, -1.088, 0.77], [-7.696, -2.177, 0.77], [-6.157, 3.265, 0.77], [-4.618, -2.177, 0.77], [-6.157, -5.442, 0.77], [0.0, 0.0, 2.309], [-1.539, -3.265, 2.309], [-3.079, -4.354, 2.309], [-1.539, 1.088, 2.309], [-6.157, -4.354, 2.309], [-4.618, 1.088, 2.309], [-6.157, 0.0, 2.309], [-7.696, -3.265, 2.309], [-3.079, 0.0, 2.309], [-4.618, -3.265, 2.309], [-7.696, -2.177, 3.848], [-6.157, 3.265, 3.848], [-1.539, -2.177, 3.848], [-3.079, -5.442, 3.848], [-4.618, -2.177, 3.848], [-6.157, -5.442, 3.848], [-4.618, 2.177, 3.848], [-6.157, -1.088, 3.848], [-4.618, -6.531, 3.848], [-3.079, -1.088, 3.848], [-6.158, -0.003, 5.4], [-7.7, -3.25, 5.379], [0.007, 0.003, 5.377], [-1.544, -3.273, 5.39], [-3.072, -0.004, 5.402], [-4.624, -3.257, 5.392], [-6.166, -4.345, 5.37], [-4.617, 1.08, 5.385], [-3.088, -4.35, 5.396], [-1.532, 1.087, 5.391], [-6.163, -5.462, 6.886], [-4.62, -2.154, 6.929], [-6.164, 3.245, 6.907], [-1.535, -2.191, 6.928], [-4.629, -6.533, 6.931], [-4.62, 2.152, 6.925], [-7.698, -2.151, 6.93], [-3.068, -1.1, 6.955], [-6.162, -1.072, 6.958], [-3.087, -5.429, 6.965], [-7.703, -3.284, 8.345], [-6.132, -4.315, 8.351], [-3.09, -8.679, 8.387], [-4.618, -3.239, 8.446], [-1.585, 1.082, 8.474], [-4.611, 1.035, 8.464], [-3.078, -4.291, 8.489], [-1.501, -3.23, 8.512], [-3.097, -0.073, 8.55], [-6.164, -0.036, 8.566], [-6.2, -5.269, 9.929], [-6.007, 3.345, 9.956], [-4.512, 2.15, 9.974], [-1.424, -2.02, 9.983], [-4.933, -6.627, 10.064], [-4.669, -2.266, 10.086], [-6.08, -1.052, 10.159], [-3.126, -1.15, 10.193], [-7.729, -3.531, 10.467], [-3.082, -5.065, 10.786], [-3.945, 0.184, 11.995], [-5.504, -4.249, 12.081], [-6.987, -1.288, 12.049], [-2.588, -2.675, 12.123], [-5.697, 3.01, 12.175], [-3.906, -7.129, 12.267], [-7.811, -3.514, 12.924], [-4.756, -2.028, 12.988], [-3.202, -4.949, 13.004], [-1.688, -0.562, 13.001], [-6.303, -6.415, 13.0], [-6.305, 0.876, 13.025], [-7.07, -4.966, 13.903], [-5.511, -0.578, 13.892], [-3.985, -3.51, 13.929], [-2.475, 0.856, 13.924], [-0.948, -2.041, 13.963], [-2.416, -6.39, 13.96], [-6.271, -2.771, 14.638], [-3.231, -1.308, 14.659], [-1.674, -4.208, 14.667], [-4.777, -5.673, 14.669], [-4.754, 1.58, 14.675], [-3.204, -8.58, 14.701], [-2.454, -6.401, 16.499], [-0.923, -2.041, 16.503], [-7.065, -4.946, 16.5], [-3.994, -3.49, 16.501], [-5.538, -0.587, 16.497], [-2.45, 0.867, 16.511], [-6.302, -2.768, 17.218], [-4.766, 1.585, 17.225], [-4.756, -5.67, 17.221], [-1.682, -4.218, 17.216], [-3.222, -1.315, 17.223], [-3.225, -8.574, 17.23], [-7.071, -1.314, 18.252], [-5.533, 3.039, 18.259], [-5.531, -4.221, 18.256], [-2.456, -2.762, 18.262], [-3.997, 0.138, 18.257], [-3.988, -7.117, 18.261], [-4.768, -2.038, 18.968], [-6.302, -6.398, 18.976], [-3.219, -4.938, 18.972], [-6.305, 0.868, 18.974], [-1.684, -0.584, 18.979], [-7.84, -3.494, 18.971]]}}, {"contact_face": "(110)", "contact_strains_percent": [-2.8, -6.8], "area_angstrom2": 26.8, "formula": "C24B16Nb20Si24", "electron_barrier_eV": 0.08, "hole_barrier_eV": 2.14, "interface_energy_J_per_m2": 2.22, "k_mesh": [6, 6, 1], "largest_force_eV_per_angstrom": 0.045, "relaxation_settled": true, "thickest_mixed_layer_angstrom": 0.0, "contact_atoms": 36, "contact_atoms_over_3.6_angstrom_from_the_semiconductors": 24, "structure_from_the_learned_potential": {"lattice_angstrom": [[3.079, 4.354, 0.0], [-3.079, 4.354, 0.0], [0.002, -0.022, 33.363]], "species": ["Nb", "Nb", "B", "B", "B", "B", "Nb", "Nb", "Nb", "Nb", "C", "C", "Si", "Si", "C", "C", "Si", "Si", "Si", "C", "Si", "C", "Si", "C", "Si", "C", "Si", "C", "Si", "C", "Si", "C", "Si", "C", "Si", "C", "Si", "C", "Si", "C", "Si", "C", "Si", "C", "Si", "C", "Si", "C", "Si", "C", "C", "C", "Si", "Si", "Si", "Si", "C", "C", "Nb", "Nb", "Nb", "Nb", "B", "B", "B", "B", "Nb", "Nb", "Nb", "Nb", "B", "B", "B", "B", "Nb", "Nb", "Nb", "Nb", "B", "B", "B", "B", "Nb", "Nb"], "cartesian_positions_angstrom": [[1.54, 3.286, -13.061], [-1.539, 3.286, -13.061], [-1.539, 5.43, -12.107], [1.54, 5.43, -12.107], [0.001, 0.134, -11.778], [0.001, 4.488, -11.778], [0.001, 6.586, -10.737], [0.001, 2.232, -10.737], [-1.538, 4.362, -10.005], [1.54, 4.362, -10.005], [-0.0, 3.284, -8.491], [-0.0, 7.638, -8.491], [1.54, 2.161, -8.451], [-1.538, 2.161, -8.451], [-1.539, 5.422, -6.917], [1.539, 5.422, -6.917], [0.0, -0.01, -6.946], [0.0, 4.343, -6.946], [-1.539, 6.533, -5.374], [0.0, 7.618, -5.403], [-1.539, 2.179, -5.374], [0.0, 3.264, -5.403], [-3.079, 4.354, -3.848], [-1.539, 5.442, -3.848], [0.0, 4.354, -3.848], [1.539, 5.442, -3.848], [-1.539, 6.531, -2.309], [0.0, 7.619, -2.309], [-1.539, 2.177, -2.309], [0.0, 3.265, -2.309], [-3.079, 4.354, -0.77], [-1.539, 5.442, -0.77], [0.0, 4.354, -0.77], [1.539, 5.442, -0.77], [-1.539, 6.531, 0.77], [0.0, 7.619, 0.77], [-1.539, 2.177, 0.77], [0.0, 3.265, 0.77], [-3.079, 4.354, 2.309], [-1.539, 5.442, 2.309], [0.0, 4.354, 2.309], [1.539, 5.442, 2.309], [-1.539, 6.531, 3.848], [0.0, 7.619, 3.848], [-1.539, 2.177, 3.848], [0.0, 3.265, 3.848], [-3.078, 4.355, 5.374], [-1.539, 5.44, 5.402], [0.0, 4.355, 5.374], [1.54, 5.441, 5.403], [0.0, 3.245, 6.913], [0.0, 7.599, 6.913], [-1.539, 2.166, 6.948], [1.54, 2.166, 6.948], [0.0, 4.328, 8.453], [0.0, 8.682, 8.453], [1.539, 5.459, 8.504], [-1.539, 5.459, 8.504], [0.002, 2.185, 10.017], [0.002, 6.538, 10.017], [1.541, 4.354, 10.742], [-1.537, 4.354, 10.742], [1.539, 6.478, 11.792], [-1.539, 6.478, 11.792], [0.001, 1.181, 12.12], [0.001, 5.535, 12.12], [0.001, 3.322, 13.073], [0.001, 7.676, 13.073], [-1.538, 5.441, 13.966], [1.541, 5.441, 13.966], [-1.538, 3.215, 14.932], [1.541, 3.215, 14.932], [0.002, 2.283, 15.28], [0.002, 6.636, 15.28], [0.001, 0.056, 16.243], [0.001, 4.41, 16.243], [1.541, 2.178, 17.13], [-1.537, 2.178, 17.13], [-1.537, 4.304, 18.093], [1.542, 4.304, 18.093], [0.002, 3.372, 18.442], [0.002, 7.725, 18.442], [0.002, 1.146, 19.404], [0.002, 5.5, 19.404]]}, "structure_relaxed_in_r2scan": {"lattice_angstrom": [[3.079, 4.354, 0.0], [-3.079, 4.354, 0.0], [0.0, -0.022, 33.478]], "species": ["Nb", "Nb", "B", "B", "B", "B", "Nb", "Nb", "Nb", "Nb", "C", "C", "Si", "Si", "C", "C", "Si", "Si", "Si", "C", "Si", "C", "Si", "C", "Si", "C", "Si", "C", "Si", "C", "Si", "C", "Si", "C", "Si", "C", "Si", "C", "Si", "C", "Si", "C", "Si", "C", "Si", "C", "Si", "C", "Si", "C", "C", "C", "Si", "Si", "Si", "Si", "C", "C", "Nb", "Nb", "Nb", "Nb", "B", "B", "B", "B", "Nb", "Nb", "Nb", "Nb", "B", "B", "B", "B", "Nb", "Nb", "Nb", "Nb", "B", "B", "B", "B", "Nb", "Nb"], "cartesian_positions_angstrom": [[1.539, 3.264, -13.099], [-1.539, 3.264, -13.099], [-1.539, 5.408, -12.13], [1.539, 5.408, -12.13], [-0.0, 0.114, -11.808], [-0.0, 4.467, -11.808], [-0.0, 6.582, -10.732], [-0.0, 2.229, -10.732], [-1.539, 4.358, -10.029], [1.539, 4.358, -10.029], [-0.0, 3.304, -8.518], [-0.0, 7.657, -8.518], [1.539, 2.141, -8.471], [-1.539, 2.141, -8.471], [-1.54, 5.426, -6.909], [1.539, 5.426, -6.908], [-0.0, -0.007, -6.952], [-0.0, 4.346, -6.952], [-1.541, 6.533, -5.381], [-0.002, 7.619, -5.399], [-1.541, 2.18, -5.381], [-0.002, 3.265, -5.399], [-3.079, 4.354, -3.848], [-1.539, 5.442, -3.848], [0.0, 4.354, -3.848], [1.539, 5.442, -3.848], [-1.539, 6.531, -2.309], [0.0, 7.619, -2.309], [-1.539, 2.177, -2.309], [0.0, 3.265, -2.309], [-3.079, 4.354, -0.77], [-1.539, 5.442, -0.77], [0.0, 4.354, -0.77], [1.539, 5.442, -0.77], [-1.539, 6.531, 0.77], [0.0, 7.619, 0.77], [-1.539, 2.177, 0.77], [0.0, 3.265, 0.77], [-3.079, 4.354, 2.309], [-1.539, 5.442, 2.309], [0.0, 4.354, 2.309], [1.539, 5.442, 2.309], [-1.539, 6.531, 3.848], [0.0, 7.619, 3.848], [-1.539, 2.177, 3.848], [0.0, 3.265, 3.848], [-3.079, 4.354, 5.385], [-1.54, 5.443, 5.4], [-0.001, 4.354, 5.385], [1.538, 5.442, 5.399], [0.0, 3.25, 6.915], [0.0, 7.603, 6.915], [-1.539, 2.166, 6.958], [1.539, 2.166, 6.959], [0.0, 4.306, 8.485], [0.0, 8.659, 8.485], [1.539, 5.48, 8.531], [-1.539, 5.48, 8.531], [0.0, 2.156, 10.052], [0.0, 6.51, 10.052], [1.54, 4.328, 10.76], [-1.539, 4.328, 10.76], [1.54, 6.459, 11.835], [-1.539, 6.459, 11.835], [0.0, 1.162, 12.153], [0.0, 5.516, 12.153], [0.0, 3.298, 13.135], [0.0, 7.652, 13.135], [-1.539, 5.412, 13.99], [1.54, 5.412, 13.99], [-1.539, 3.185, 14.989], [1.54, 3.185, 14.989], [0.0, 2.254, 15.323], [0.0, 6.608, 15.323], [0.0, 0.025, 16.321], [0.0, 4.379, 16.321], [1.54, 2.15, 17.182], [-1.539, 2.15, 17.182], [-1.539, 4.278, 18.172], [1.54, 4.278, 18.172], [0.0, 3.345, 18.512], [0.0, 7.698, 18.512], [0.0, 1.119, 19.495], [0.0, 5.473, 19.495]]}}, {"contact_face": "(111)", "contact_strains_percent": [3.1, -5.7], "area_angstrom2": 40.2, "formula": "C39B24Nb24Si39", "electron_barrier_eV": 0.66, "hole_barrier_eV": 1.56, "interface_energy_J_per_m2": 3.13, "rough_electron_barriers_at_the_semiconductors_upper_and_lower_faces_from_the_field_in_its_middle_eV": [0.46, 0.87], "k_mesh": [6, 4, 1], "largest_force_eV_per_angstrom": 0.082, "relaxation_settled": true, "thickest_mixed_layer_angstrom": 0.0, "contact_atoms": 48, "contact_atoms_over_3.6_angstrom_from_the_semiconductors": 32, "structure_from_the_learned_potential": {"lattice_angstrom": [[3.079, 4.354, 0.0], [-6.157, 4.354, 0.0], [0.569, -1.165, 33.732]], "species": ["B", "B", "Nb", "Nb", "Nb", "Nb", "B", "B", "B", "B", "Nb", "Nb", "Nb", "B", "B", "Nb", "C", "C", "Si", "Si", "Si", "C", "Si", "Si", "C", "C", "C", "Si", "Si", "C", "Si", "C", "Si", "C", "Si", "C", "Si", "C", "Si", "C", "Si", "C", "Si", "C", "Si", "C", "Si", "C", "Si", "C", "Si", "C", "Si", "C", "Si", "C", "Si", "C", "Si", "C", "Si", "C", "Si", "C", "Si", "C", "Si", "C", "Si", "C", "Si", "C", "Si", "C", "Si", "C", "Si", "Si", "Si", "C", "C", "C", "C", "C", "C", "Si", "Si", "Si", "Si", "Si", "C", "C", "Si", "C", "B", "B", "Nb", "Nb", "Nb", "Nb", "B", "B", "B", "B", "Nb", "Nb", "Nb", "Nb", "B", "B", "B", "B", "Nb", "Nb", "Nb", "Nb", "B", "B", "B", "B", "Nb", "Nb", "Nb", "Nb", "B", "B"], "cartesian_positions_angstrom": [[0.833, 2.766, -13.232], [-3.786, 2.765, -13.199], [-1.534, 3.48, -13.017], [-3.057, 7.815, -13.003], [0.619, 5.165, -12.566], [-4.008, 5.167, -12.559], [-0.186, 1.511, -12.418], [-1.722, 5.84, -12.335], [-1.302, 2.174, -11.096], [-2.854, 6.526, -11.012], [0.824, 2.96, -10.849], [-3.695, 2.902, -10.768], [-0.023, 0.185, -10.289], [-3.969, 5.416, -10.246], [0.852, 5.335, -10.233], [-1.547, 4.574, -10.158], [-0.056, 3.149, -8.568], [-3.007, 3.296, -8.501], [-1.604, 2.068, -8.478], [-4.53, 6.554, -8.43], [-1.559, 6.677, -8.389], [-3.082, 7.717, -8.373], [-0.01, 4.299, -7.004], [-3.062, 4.369, -6.977], [-1.517, 5.444, -6.942], [-4.605, 5.447, -6.912], [1.502, 5.4, -6.899], [-0.006, 0.035, -6.883], [-1.528, 6.536, -5.386], [-3.077, 3.281, -5.406], [-4.611, 6.541, -5.38], [-3.07, 7.621, -5.363], [-1.559, 2.171, -5.393], [-0.013, 3.253, -5.409], [-3.079, 4.354, -3.848], [-1.539, 5.442, -3.848], [-6.157, 4.354, -3.848], [-4.618, 5.442, -3.848], [0.0, 4.354, -3.848], [-1.539, 1.088, -3.848], [-1.539, 6.531, -2.309], [-3.079, 3.265, -2.309], [-4.618, 6.531, -2.309], [-3.079, 7.619, -2.309], [-1.539, 2.177, -2.309], [0.0, 3.265, -2.309], [-3.079, 4.354, -0.77], [-1.539, 5.442, -0.77], [-6.157, 4.354, -0.77], [-4.618, 5.442, -0.77], [0.0, 4.354, -0.77], [-1.539, 1.088, -0.77], [-1.539, 6.531, 0.77], [-3.079, 3.265, 0.77], [-4.618, 6.531, 0.77], [-3.079, 7.619, 0.77], [-1.539, 2.177, 0.77], [0.0, 3.265, 0.77], [-3.079, 4.354, 2.309], [-1.539, 5.442, 2.309], [-6.157, 4.354, 2.309], [-4.618, 5.442, 2.309], [0.0, 4.354, 2.309], [-1.539, 1.088, 2.309], [-1.539, 6.531, 3.848], [-3.079, 3.265, 3.848], [-4.618, 6.531, 3.848], [-3.079, 7.619, 3.848], [-1.539, 2.177, 3.848], [0.0, 3.265, 3.848], [-3.077, 4.35, 5.402], [-1.538, 5.442, 5.392], [-6.164, 4.346, 5.389], [-4.623, 5.429, 5.38], [0.005, 4.358, 5.387], [-1.536, 1.095, 5.386], [-1.523, 2.198, 6.915], [1.532, 2.151, 6.914], [-1.548, 6.535, 6.931], [-3.096, 7.596, 6.923], [0.015, 3.279, 6.937], [-3.076, 3.265, 6.969], [-1.512, 1.107, 8.434], [-4.645, 5.369, 8.44], [-1.542, 5.448, 8.462], [0.012, 4.422, 8.456], [-3.106, 8.644, 8.49], [-3.063, 4.338, 8.536], [1.427, 2.17, 9.896], [-1.375, 2.137, 9.984], [-3.126, 7.516, 10.001], [0.017, 3.422, 10.007], [-1.571, 6.499, 10.065], [-3.061, 3.243, 10.185], [0.707, 3.753, 11.553], [-3.743, 3.844, 11.621], [0.059, 0.219, 11.756], [-1.458, 4.444, 11.765], [-3.846, 6.255, 12.233], [-2.407, 1.852, 12.281], [-1.668, 6.951, 12.493], [-0.184, 2.563, 12.561], [-2.822, 7.655, 13.821], [-1.309, 3.275, 13.855], [0.976, 3.956, 14.001], [-3.635, 3.974, 14.024], [-1.492, 5.665, 14.476], [0.049, 1.308, 14.484], [-3.842, 6.368, 14.646], [-2.32, 2.006, 14.676], [1.146, 2.721, 16.058], [-3.474, 2.716, 16.069], [-2.745, 7.763, 16.242], [-1.206, 3.409, 16.249], [0.932, 5.114, 16.715], [-3.68, 5.119, 16.71], [0.121, 1.456, 16.889], [-1.418, 5.808, 16.898], [-1.037, 2.163, 18.298], [-2.573, 6.517, 18.297], [1.23, 2.857, 18.47], [-3.387, 2.856, 18.478], [-1.244, 4.563, 18.951], [-5.864, 4.563, 18.934], [1.017, 5.258, 19.128], [-3.597, 5.257, 19.121]]}, "structure_relaxed_in_r2scan": {"lattice_angstrom": [[3.079, 4.354, 0.0], [-6.157, 4.354, 0.0], [0.644, -1.17, 33.718]], "species": ["B", "B", "Nb", "Nb", "Nb", "Nb", "B", "B", "B", "B", "Nb", "Nb", "Nb", "B", "B", "Nb", "C", "C", "Si", "Si", "Si", "C", "Si", "Si", "C", "C", "C", "Si", "Si", "C", "Si", "C", "Si", "C", "Si", "C", "Si", "C", "Si", "C", "Si", "C", "Si", "C", "Si", "C", "Si", "C", "Si", "C", "Si", "C", "Si", "C", "Si", "C", "Si", "C", "Si", "C", "Si", "C", "Si", "C", "Si", "C", "Si", "C", "Si", "C", "Si", "C", "Si", "C", "Si", "C", "Si", "Si", "Si", "C", "C", "C", "C", "C", "C", "Si", "Si", "Si", "Si", "Si", "C", "C", "Si", "C", "B", "B", "Nb", "Nb", "Nb", "Nb", "B", "B", "B", "B", "Nb", "Nb", "Nb", "Nb", "B", "B", "B", "B", "Nb", "Nb", "Nb", "Nb", "B", "B", "B", "B", "Nb", "Nb", "Nb", "Nb", "B", "B"], "cartesian_positions_angstrom": [[0.819, 2.782, -13.224], [-3.802, 2.785, -13.183], [-1.537, 3.5, -13.007], [-3.069, 7.831, -13.012], [0.598, 5.192, -12.549], [-4.022, 5.19, -12.554], [-0.19, 1.53, -12.419], [-1.731, 5.864, -12.336], [-1.305, 2.176, -11.098], [-2.879, 6.562, -11.014], [0.843, 2.955, -10.846], [-3.701, 2.92, -10.751], [-0.034, 0.23, -10.288], [-3.971, 5.411, -10.242], [0.844, 5.333, -10.22], [-1.524, 4.566, -10.212], [-0.053, 3.139, -8.578], [-2.994, 3.291, -8.504], [-1.602, 2.056, -8.461], [-4.518, 6.551, -8.424], [-1.559, 6.672, -8.395], [-3.075, 7.705, -8.357], [-0.003, 4.289, -6.991], [-3.058, 4.368, -6.973], [-1.509, 5.436, -6.944], [-4.603, 5.448, -6.911], [1.509, 5.394, -6.895], [-0.001, 0.032, -6.875], [-1.524, 6.537, -5.387], [-3.075, 3.28, -5.405], [-4.608, 6.54, -5.38], [-3.066, 7.62, -5.362], [-1.558, 2.168, -5.392], [-0.011, 3.246, -5.406], [-3.079, 4.354, -3.848], [-1.539, 5.442, -3.848], [-6.157, 4.354, -3.848], [-4.618, 5.442, -3.848], [0.0, 4.354, -3.848], [-1.539, 1.088, -3.848], [-1.539, 6.531, -2.309], [-3.079, 3.265, -2.309], [-4.618, 6.531, -2.309], [-3.079, 7.619, -2.309], [-1.539, 2.177, -2.309], [0.0, 3.265, -2.309], [-3.079, 4.354, -0.77], [-1.539, 5.442, -0.77], [-6.157, 4.354, -0.77], [-4.618, 5.442, -0.77], [0.0, 4.354, -0.77], [-1.539, 1.088, -0.77], [-1.539, 6.531, 0.77], [-3.079, 3.265, 0.77], [-4.618, 6.531, 0.77], [-3.079, 7.619, 0.77], [-1.539, 2.177, 0.77], [0.0, 3.265, 0.77], [-3.079, 4.354, 2.309], [-1.539, 5.442, 2.309], [-6.157, 4.354, 2.309], [-4.618, 5.442, 2.309], [0.0, 4.354, 2.309], [-1.539, 1.088, 2.309], [-1.539, 6.531, 3.848], [-3.079, 3.265, 3.848], [-4.618, 6.531, 3.848], [-3.079, 7.619, 3.848], [-1.539, 2.177, 3.848], [0.0, 3.265, 3.848], [-3.081, 4.353, 5.4], [-1.541, 5.443, 5.392], [-6.167, 4.348, 5.385], [-4.627, 5.43, 5.38], [0.004, 4.36, 5.387], [-1.539, 1.099, 5.386], [-1.528, 2.201, 6.916], [1.526, 2.151, 6.912], [-1.556, 6.534, 6.932], [-3.104, 7.598, 6.919], [0.011, 3.282, 6.94], [-3.083, 3.264, 6.967], [-1.517, 1.122, 8.436], [-4.658, 5.371, 8.442], [-1.552, 5.451, 8.467], [0.007, 4.436, 8.455], [-3.12, 8.644, 8.479], [-3.072, 4.338, 8.534], [1.396, 2.17, 9.897], [-1.353, 2.118, 10.014], [-3.15, 7.518, 9.996], [0.012, 3.438, 10.011], [-1.592, 6.5, 10.086], [-3.075, 3.245, 10.199], [0.706, 3.754, 11.554], [-3.754, 3.838, 11.612], [0.064, 0.202, 11.783], [-1.467, 4.416, 11.769], [-3.888, 6.232, 12.231], [-2.422, 1.84, 12.291], [-1.675, 6.934, 12.493], [-0.195, 2.563, 12.553], [-2.83, 7.652, 13.821], [-1.316, 3.269, 13.855], [0.978, 3.951, 13.999], [-3.63, 3.967, 14.015], [-1.508, 5.666, 14.466], [0.038, 1.311, 14.475], [-3.852, 6.37, 14.646], [-2.32, 2.009, 14.679], [1.16, 2.721, 16.053], [-3.462, 2.712, 16.059], [-2.725, 7.761, 16.228], [-1.185, 3.408, 16.237], [0.949, 5.116, 16.708], [-3.664, 5.117, 16.708], [0.14, 1.463, 16.888], [-1.4, 5.812, 16.891], [-1.002, 2.165, 18.29], [-2.54, 6.518, 18.286], [1.269, 2.862, 18.457], [-3.35, 2.863, 18.458], [-1.208, 4.572, 18.954], [-5.827, 4.571, 18.932], [1.059, 5.269, 19.122], [-3.556, 5.269, 19.114]]}}], "notes_on_the_results": {"notes": ["the search could add or remove atoms at the chemical potentials given, as if from a reservoir, and the interface energy includes what that gained; had the two crystals been their only source, with pure elements left over, the same cells would give 3.26 J/m², or less if those elements reacted in turn"]}, "run_times": ["structure search with the learned potential PET-MAD, 8 runs (84 to 248 atoms): 332 to 1,174 s each on 16 vCPUs (AMD EPYC, Intel Xeon).", "r²SCAN relaxation in our DFT code, 4 runs (84 to 248 atoms): 82 to 560 s each on 16 vCPUs (AMD EPYC, Intel Xeon).", "r²SCAN single point in our DFT code (248 atoms): 995 s on 16 vCPUs (Intel Xeon).", "r²SCAN single point in our DFT code, 3 runs (84 to 213 atoms): 70 to 194 s each on 16 vCPUs (AMD EPYC)."]}